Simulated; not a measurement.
{"formula": "Y7Rh2Se2", "space_group": "Imm2", "property": "optical response and colour of a metal", "method": {"name": "r²SCAN", "program": "dft", "known_error": "In our tests on 21 metals, its reflectance near 633 nm missed the measured one by 4 percentage points in the median, but by 19 to 28 in copper, TiN and AuAl₂, and in an earlier test by 38 in VN."}, "notes": ["The spectrum is that of independent particles, without local fields or spin–orbit coupling. The free electrons' damping isn't calculated, but taken as 0.1 eV. The transitions between bands are smeared by 0.1 eV, and their lifetimes, which would smooth peaks and dips, are left out.", "A reflectance is a flat surface's at normal incidence, and the colour is that of its mirror reflection in daylight. They and ε are means over polarisations. The film is free-standing and has that mean ε, and the sunlight is AM1.5G. The sphere is far smaller than the wavelength, and a value for a range is a mean over photon energy.", "The lowest plasmon is taken as the first energy at which ε₁ rises through zero with an ε₂ under 2, or under 5 if that zero is sharp. The strongest peak of energy loss can lie far higher. Over 8 eV ε₁ often grazes zero, so the plasmon can be many eV wide, and another zero could have counted. Its energy hasn't been tested against measurement."], "structure": {"cell": {"a": 3.895, "b": 15.289, "c": 9.289}, "sites": [["Y", "2a", 0, 0, 0], ["Y", "4d", 0, 0.1232, 0.404], ["Y", "4d", 0, 0.3169, 0.6152], ["Y", "4d", 0, 0.3612, 0.2512], ["Rh", "4d", 0, 0.2415, 0.9206], ["Se", "2a", 0, 0, 0.653], ["Se", "2b", 0, 0.5, 0.7516]], "relaxed_in": "r²SCAN", "starting_structure": "a calculated one, made by putting other elements into a structure from the Materials Project or the Crystallography Open Database and relaxing it with the learned potential PET-OMat"}, "values": {"unscreened_plasma_energy_of_free_electrons_eV": 1.44, "least_unscreened_plasma_energy_over_polarisations_eV": 0.83, "polarisation_of_plasmon_and_onset": "along a", "lowest_plasmon_eV": 14.35, "interband_onset_eV": null, "reflectance_percent": {"450 nm": 36, "550 nm": 39, "633 nm": 46, "650 nm": 47}, "permittivity_at_633_nm": {"ε1": -0.5, "ε2": 12}, "interband_ε2": {"0.5 eV": 49, "0.75 eV": 39, "1 eV": 32, "1.25 eV": 25, "1.5 eV": 18, "2 eV": 11, "3 eV": 10, "5 eV": 7.7}, "plasmonic_quality_−ε1/ε2_at_633_nm": 0.04, "colour_CIELAB": {"L*": 69, "a*": 5, "b*": 4, "C*": 7}, "sunlight_absorbed_by_an_opaque_piece_percent": 51, "daylight_through_a_10_nm_film_percent": 42, "width_of_hyperbolic_range_eV": 0.0, "absorption_of_a_small_sphere_in_water_um2_per_um3": {"400 to 700 nm": 19, "700 to 1350 nm": 6.8}, "mean_interband_ε2_from_800_to_2500_nm": 32}, "ground_state": {"method": "r²SCAN", "program": "dft", "energy_above_hull_meV_per_atom": 14, "magnetic_order": "none"}, "notes_on_the_results": {"notes": ["The free electrons' plasma energy is 1.44 eV (2.1 along a, 1.1 along b and 0.8 along c). The plasmon is given for light polarised along a, where the crystal conducts best. That polarisation's ε₁ first rises through zero at 0.40 eV, but with an ε₂ of 44 that is too damped to count as a plasmon. The lowest zero that is sharp, or has little loss, is the plasmon at 14.35 eV.", "For light polarised along a, the ε₂ of the transitions between bands is already over 1 at 0.3 eV, the lowest energy that is looked at, so no onset is given. A clear window, in which it stays under 1 just above the plasmon, is looked for only where the plasmon lies under 5 eV.", "At 633 nm, by axis, ε is −3.8 + 12i along a, 2.3 + 12i along b and −0.03 + 11i along c. Depending on the polarisation, it reflects 53% along a, 42% along b and 43% along c, a contrast of 11 points.", "The absorption of a small sphere of it in water has no strong, clear peak between 0.5 and 5 eV, but rises to 58 μm² per μm³ by 5 eV. The sphere's plasmon needs ε₁ near −3.5 and a small ε₂.", "From 0.95 eV to 2.30 eV, ε₁ is negative for one polarisation and positive for another, and that is the widest of several such stretches. But to count as hyperbolic it has to be larger in size than ε₂ in both, and no such range is 0.05 eV wide. Within that stretch it comes nearest at 1.36 eV, where ε is −4.0 + 25i along a, 5.8 + 17i along b and −8.6 + 24i along c."]}, "run_times": {"this_property": ["r²SCAN single point with independent-particle optics (11 atoms, 225 k-points, 195 bands, k·p interpolation between the k-points): 4.3 min on 4 vCPUs (AMD EPYC)."]}}